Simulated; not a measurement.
{"formula": "FeSn2Te2F2", "space_group": "P-4m2", "property": "band gap", "method": {"name": "HSE06, without phonons or spin–orbit coupling", "program": "dft", "known_error": "In our tests on 44 magnetic insulators of 3d metals, HSE06 missed the measured gap, mostly an edge of absorption, by 0.7 eV on average, and was usually too wide."}, "notes": ["Whether the gap is direct is judged in the zone of the magnetic cell, which is twice as large as the crystal's primitive cell and folds its bands.", "Spin–orbit coupling, which is left out, may narrow this gap.", "In our tests on 257 tellurides, it took 0.2 eV off the gap in the median, and up to 0.6.", "HSE06 can hold up moments and open a false gap in a compound that is really a metal, as many with one d electron or a mixed valence are.", "HSE06 with spin–orbit coupling isn't set up here for magnets.", "The remaining notes are on the crystal's structure and ground state.", "r²SCAN can choose the wrong magnetic order, or give one to a crystal that really has none."], "caution": "Some of these results are doubtful; see the notes after them.", "values": {"band_gap_eV": 0.93, "gap_type": "indirect", "least_direct_gap_eV": 1.41, "band_gap_with_spin_orbit_eV": null}, "structure": {"cell": {"a": 4.154, "c": 9.241}, "sites": [["Fe", "1a", 0, 0, 0], ["Sn", "2g", 0, 0.5, 0.346], ["Te", "2g", 0, 0.5, 0.8274], ["F", "1c", 0.5, 0.5, 0.5], ["F", "1d", 0, 0, 0.5]], "relaxed_in": "r²SCAN", "starting_structure": "a calculated one from the Open Quantum Materials Database"}, "ground_state": {"method": "r²SCAN", "program": "dft", "energy_above_hull_meV_per_atom": 217, "band_gap_eV": 0.12, "magnetic_order": "antiferromagnetic"}, "notes_on_the_results": {"notes": ["HSE06's state is the lower of two that were found with the d or f orbitals filled differently, by 5 meV per atom."]}, "run_times": {"this_property": ["HSE06 single point with band energies, 2 runs (14 atoms, 32 k-points, bands at 4 k-points, spin-polarised): 53 to 70 s each on 16 vCPUs (AMD EPYC).", "PBEsol+U single point, 2 runs (14 atoms, 9 k-points, spin-polarised): 8 s each on 4 vCPUs (AMD EPYC).", "PBEsol+U search for the lowest filling of the orbitals (14 atoms, 9 k-points, spin-polarised, light settings): 61 s on 4 vCPUs (AMD EPYC).", "Together these used 38 vCPU-minutes."]}}